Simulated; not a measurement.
{"formula": "K3Bi3USe8", "space_group": "R-3m", "property": "relaxed structure and formation energy", "method": {"name": "r²SCAN+rVV10", "program": "dft", "known_error": "On compounds of Pa to Cm in our tests, with or without rVV10, it missed over 50 measured formation enthalpies by 0.07 to 0.08 eV per atom and 147 volumes by 2.2% on average. Its competing phases and elements may have used any of our builds. Put on one zero, their energies agreed within 0.13 meV per atom in nine of ten, but about one magnetic run in fifty ended in another state."}, "notes": ["A learned potential took the relaxation's first steps, and DFT finished it. No distortion of lower symmetry was looked for, except any that an order of spins or orbitals brings, so the crystal may be unstable against one.", "The values with spin–orbit coupling rest on a further run, with no atom moved and the spins started along c. All the others leave it out. With Pa to Cm we haven't tested the coupling's effect on the formation energy against measurement, and it can differ much between functionals and between programs.", "The hull is built from a list of measured and predicted phases of these elements, in the same method. Most of those were relaxed by a learned potential and then loosely by DFT, which in a few left the potential's cell as it was.", "In our tests the cohesive energies of Th to Cm missed by up to 1 eV per atom.", "Without spin–orbit coupling, which lowers free atoms of Tl, Pb, Bi and Po, the cohesive energy is too high.", "A label such as Se1 counts that element's sites, in the structure's order.", "The formation energy is relative to bcc K, rhombohedral Bi, α-U and trigonal Se.", "Our list of phases has no other structure of this formula, so none was compared.", "A partly filled 5f shell has several states in r²SCAN, and a calculation can end in one that is up to 0.1 eV per atom above the lowest, with another gap and another ranking of the magnetic orders.", "The moments on uranium are the spins alone, without the orbital moment, which opposes the spin and is usually as large or larger. The real moments on uranium, and their order, may be quite different, or they may vanish.", "Uranium has no stable isotope, so this crystal is radioactive.", "Its gap is called direct or indirect in the zone of the magnetic cell, which is twice as large as the crystal's primitive cell and folds its bands. r²SCAN puts the filled 5f levels of uranium too high and the empty ones too low, so the real gap may be much wider than r²SCAN's.", "Its band edges weren't searched for again with spin–orbit coupling, so its gap with that may be too wide. Its two gaps alone don't show whether spin–orbit coupling has inverted the bands.", "With spin–orbit coupling a gap in r²SCAN+rVV10 is usually too narrow, unless the bands are inverted, so it needn't be nearer the real one than the gap without.", "r²SCAN+rVV10 can choose the wrong magnetic order, or give one to a crystal that really has none."], "caution": "Some of these results are doubtful; see the notes after them.", "structure": {"cell": {"a": 8.442, "c": 23.144}, "sites": [["K", "9d", 0.5, 0, 0.5], ["Bi", "9e", 0.5, 0, 0], ["U", "3a", 0, 0, 0], ["Se", "6c", 0, 0, 0.2615], ["Se", "18h", 0.1621, 0.8379, 0.0692]], "relaxed_in": "r²SCAN+rVV10", "before_relaxation": {"source": "a calculated one from the Alexandria database", "space_group": "R-3m", "cell": {"a": 8.544, "c": 23.65}, "sites": [["K", "9d", 0.5, 0, 0.5], ["Bi", "9e", 0.5, 0, 0], ["U", "3a", 0, 0, 0], ["Se", "6c", 0, 0, 0.2627], ["Se", "18h", 0.1605, 0.8395, 0.0675]]}}, "values": {"formation_energy_eV_per_atom": -1.04, "energy_above_hull_meV_per_atom": 5, "cohesive_energy_eV_per_atom": 3.58, "band_gap_eV": 1.01, "gap_is_direct": false, "least_direct_gap_eV": 1.05, "density_g_per_cm3": 5.63, "volume_Å3_per_atom": 31.75, "magnetic_order": "antiferromagnetic", "kind_of_order_is_decided_in_this_method": true, "net_moment_μB_per_formula_unit": 0.0, "formation_energy_with_spin_orbit_eV_per_atom": -0.978, "band_gap_with_spin_orbit_eV": 0.51, "dimensions_of_bonding": 3, "is_polar": false, "nearest_neighbours_Å": {"U–Se": 2.86, "Bi–Se": 2.94, "K–Se": 3.28}, "neighbours": {"K": "6 Se (2 at 3.28 and 4 at 3.30 Å) [KSe₆ octahedron, angles 77 to 103°]", "Bi": "6 Se (4 at 2.94 and 2 at 2.95 Å) [BiSe₆ octahedron, angles 85 to 95°]", "U": "6 Se at 2.86 Å [USe₆ octahedron]", "Se1": "3 Bi at 2.95 Å and 3 K at 3.28 Å", "Se2": "1 U at 2.86 Å, 2 Bi at 2.94 Å and 2 K at 3.30 Å"}, "lowest_mixture_of_other_formulas": [{"formula": "K2Bi2USe6", "space_group": "C2/m", "share_of_atoms": 0.733, "formation_energy_eV_per_atom": -1.088, "structure_is_from": "Alexandria"}, {"formula": "KBiSe2", "space_group": "R-3m", "share_of_atoms": 0.267, "formation_energy_eV_per_atom": -0.928}], "energy_above_that_mixture_meV_per_atom": 5}, "notes_on_the_results": {"notes": ["Through its 6 Se, Bi shares edges with 4 Bi and 2 U. Through its 6 Se, U shares edges with 6 Bi. That count leaves out K.", "The relaxed crystal is itself among the listed phases, one from Alexandria.", "In its magnetic order, a distortion strains the crystal by up to 0.3%, which is averaged out in the structure that is given."]}, "run_times": {"relaxation_and_ground_state": ["The learned potential PET-OMat, first guess at the structure, which DFT may not use (15 atoms): 10 s on 4 vCPUs (AMD EPYC).", "r²SCAN+rVV10 single point, 2 runs (15 atoms, spin-polarised): 98 s (50 k-points, light settings) and 2.3 min (25 k-points) on 4 vCPUs (Intel Xeon).", "r²SCAN+rVV10 single point, 4 runs (spin-polarised): from 41 s (15 atoms, 128 k-points, light settings) to 2.8 min (30 atoms, 50 k-points, light settings) on 16 vCPUs (Intel Xeon), summing to 6.3 min.", "r²SCAN+rVV10 relaxation, 4 runs (spin-polarised): from 94 s (15 atoms, 108 k-points, 2 steps) to 7.8 min (30 atoms, 24 k-points, 2 steps) on 16 vCPUs (Intel Xeon), summing to 20 min.", "r²SCAN+rVV10 relaxation (30 atoms, 24 k-points, spin-polarised, 4 steps): 15 min on 32 vCPUs (Intel Xeon).", "r²SCAN+rVV10 single point (15 atoms, 100 k-points, light settings): 27 s on 4 vCPUs (Intel Xeon).", "r²SCAN+rVV10 single point, 8 runs (spin-polarised): from 20 s (15 atoms, 50 k-points, light settings) to 2.3 min (30 atoms, 48 k-points) on 16 vCPUs, summing to 8.4 min.", "r²SCAN+rVV10 relaxation, with its SCF unconverged (30 atoms, 24 k-points, spin-polarised): 8.7 min on 16 vCPUs (Intel Xeon).", "r²SCAN+rVV10 single point with band energies, 3 runs (30 atoms, spin-polarised): from 90 s (8 k-points, bands at 12 k-points) to 4.5 min (48 k-points, bands at 50 k-points) on 16 vCPUs (Intel Xeon), summing to 9.3 min.", "r²SCAN+rVV10+SOC single point with band energies (30 atoms, 8 k-points, bands at 12 k-points): 2.9 min on 16 vCPUs (Intel Xeon).", "Together these used 23 vCPU-hours."]}}